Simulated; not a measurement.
{"formula": "Ca2GaNbO6", "space_group": "C2/m", "property": "orbital make-up of the electronic states", "method": {"name": "r²SCAN, with Löwdin's projections of the states", "program": "our DFT code", "known_error": "In our tests on 61 crystals, our DFT code and VASP agreed within 0.05 eV on a centre and 1 point on a share nine times in ten, but another choice of orbitals often changes a share by 10 to 60% of itself, and typically moves a centre by 0.1 eV, or by 0.3 for an early metal's d and 0.7 for a metal's p."}, "notes": ["Our DFT code projects the states on free atoms' orbitals, made orthogonal by Löwdin's method, and our own script averages over energy, so counts and shares are approximate.", "A shell's centre is the mean energy of the middle 80% of its filled states, over all its element's atoms, and its marks are the means around their 10% and 90% points. Its count includes its share of the bonds, so a formally empty shell has one too.", "What a shell has below the lowest energy that is counted, as in the 2s bands of N, O and F, is left out, so its count can be short.", "Energies are from the valence-band top, and states are counted down to −12 eV, or −17 for Ga 4s. A shell may have gaps between its marks, so its centre is a mean and needn't be a level. Weight in a distant band can pull a mark far out, and the centre too.", "The shares of the highest filled and the lowest empty state are means over any states that are degenerate with them. Those within 0.3 eV can differ, since a flatter band nearby can outweigh that state.", "The rest of the states lies in shells that aren't named, such as most elements' outer s, or in no orbital, as between the atoms. Most metals' empty p shells aren't projected on, so their neighbours' counts and shares take in part of that weight.", "The empty d shell of Ca is projected on for the shares, and not for the counts.", "The d shell of Ca is wide enough to take in part of the neighbours' states, so its weight in the filled states can be too high.", "The remaining notes are on the crystal's structure and ground state.", "In a wide-gap oxide of Ti, V, Nb, Ta, Mo or W, the gap in r²SCAN is typically 0 to 15% below the measured edge of absorption, by our tests."], "values": {"filled_shells": {"Ga 4s": {"electrons_per_atom": 0.5, "centre_eV": -5.9, "lower_mark_eV": -6.4, "upper_mark_eV": -4.3}, "Ga 4p": {"electrons_per_atom": 0.7, "centre_eV": -3.77, "lower_mark_eV": -4.6, "upper_mark_eV": -1.8}, "Nb 4d": {"electrons_per_atom": 2.6, "centre_eV": -3.51, "lower_mark_eV": -4.9, "upper_mark_eV": -2.0}, "O 2p": {"electrons_per_atom": 5.1, "centre_eV": -1.94, "lower_mark_eV": -4.4, "upper_mark_eV": -0.4}}, "shares_within_0.3_eV_of_the_valence_band_top_percent": {"O 2p": 95, "Ca 3d": 2, "the rest": 2}, "shares_within_0.3_eV_of_the_conduction_band_bottom_percent": {"Nb 4d": 67, "O 2p": 19, "Ca 3d": 5, "Ga 4s": 2, "Ga 4p": 1, "the rest": 5}, "shares_of_the_highest_filled_state_percent": {"O 2p": 96, "Ca 3d": 3, "the rest": 1}, "shares_of_the_lowest_empty_state_percent": {"Nb 4d": 62, "Ga 4s": 15, "O 2p": 14, "Ca 3d": 3, "the rest": 6}}, "structure": {"cell": {"a": 9.423, "b": 5.478, "c": 5.475, "beta": 125.27}, "sites": [["Ca", "4i", 0.2511, 0, 0.7659], ["Ga", "2a", 0, 0, 0], ["Nb", "2d", 0, 0.5, 0.5], ["O", "4i", 0.2507, 0, 0.3411], ["O", "8j", 0.0492, 0.2491, 0.7998]], "relaxed_in": "r²SCAN", "starting_structure": "a calculated one from the Alexandria database"}, "ground_state": {"method": "r²SCAN", "program": "our DFT code", "energy_above_hull_meV_per_atom": 18, "magnetic_order": "none"}, "run_times": {"this_property": ["Our DFT code, r²SCAN single point with density of states, 2 runs (10 atoms, 7×7×7 k-mesh, 14×14×14 k-mesh for the density of states): 26 to 28 s each on 16 vCPUs (AMD EPYC).", "Of these, the runs added for the analysis of the shells (methods run: r²SCAN) used 7.5 vCPU-minutes.", "Of these, the runs added for the analysis of the band edges (methods run: r²SCAN) used 6.9 vCPU-minutes.", "A calculation may also rest on runs that weren't added for it."]}}